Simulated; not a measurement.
{"formula": "RhIrGa2", "space_group": "P4/mmm", "property": "orbital make-up of the electronic states", "method": {"name": "r²SCAN, with Löwdin's projections of the states", "program": "our DFT code", "known_error": "In our tests on 61 crystals, our DFT code and VASP agreed within 0.05 eV on a centre and 1 point on a share nine times in ten, but another choice of orbitals often changes a share by 10 to 60% of itself, and typically moves a centre by 0.1 eV, or by 0.3 for an early metal's d and 0.7 for a metal's p."}, "notes": ["Our DFT code projects the states on free atoms' orbitals, made orthogonal by Löwdin's method, and our own script averages over energy, so counts and shares are approximate.", "A shell's centre is the mean energy of the middle 80% of its filled states, over all its element's atoms, and its marks are the means around their 10% and 90% points. Its count includes its share of the bonds, so a formally empty shell has one too.", "Energies are from the Fermi level, and states are counted down to −12 eV, or −17 for Ga 4s and Ga 4p. A shell may have gaps between its marks, so its centre is a mean and needn't be a level. Weight in a distant band can pull a mark far out, and the centre too.", "Densities of states are of both spins, and are converged to about 5%, except beside narrow peaks and in dips. Those at the Fermi level are averaged over about 0.1 eV, so beside a steep edge they take in its tail.", "The rest of the states lies in shells that aren't named, such as most elements' outer s, or in no orbital, as between the atoms. Most metals' empty p shells aren't projected on, so their neighbours' counts and shares take in part of that weight.", "These states are calculated without spin–orbit coupling, which would split Ir 5d."], "values": {"filled_shells": {"Rh 4d": {"electrons_per_atom": 8.4, "centre_eV": -3.31, "lower_mark_eV": -5.9, "upper_mark_eV": -1.6}, "Ir 5d": {"electrons_per_atom": 8.1, "centre_eV": -3.7, "lower_mark_eV": -6.6, "upper_mark_eV": -1.8}, "Ga 4s": {"electrons_per_atom": 1.0, "centre_eV": -8.57, "lower_mark_eV": -11.0, "upper_mark_eV": -4.7}, "Ga 4p": {"electrons_per_atom": 2.1, "centre_eV": -5.35, "lower_mark_eV": -9.5, "upper_mark_eV": -2.1}}, "states_at_the_fermi_level_per_eV_per_atom": 0.34, "mean_states_per_eV_per_atom_in_ranges_from_the_fermi_level": {"−1.5 to 0 eV": 0.21, "−0.3 to 0 eV": 0.23, "0 to 0.3 eV": 0.49, "0 to 1.5 eV": 0.48}, "shares_at_the_fermi_level_percent": {"Rh 4d": 41, "Ir 5d": 25, "Ga 4p": 18, "Ga 4s": 10, "the rest": 5}, "states_at_the_fermi_level_per_eV_per_atom_of_its_element": {"Rh 4d": 0.55, "Ir 5d": 0.34, "Ga 4s": 0.066, "Ga 4p": 0.12}}, "structure": {"cell": {"a": 3.013, "c": 6.031}, "sites": [["Rh", "1a", 0, 0, 0], ["Ir", "1b", 0, 0, 0.5], ["Ga", "2h", 0.5, 0.5, 0.2462]], "relaxed_in": "r²SCAN", "starting_structure": "a calculated one from the Open Quantum Materials Database"}, "ground_state": {"method": "r²SCAN", "program": "our DFT code", "energy_above_hull_meV_per_atom": 1, "magnetic_order": "none"}, "notes_on_the_results": {"notes": ["Within 1.5 eV of the Fermi level the density of states, per eV and atom and averaged over about 0.1 eV, is highest (0.74) at +0.40 eV. It stays above half of that from +0.08 to +1.28 eV. Within 1.5 eV of the Fermi level it is lowest (0.16) at −0.45 eV."]}, "run_times": {"this_property": ["Our DFT code, r²SCAN single point with density of states (4 atoms, 864 k-points, 5,324-point k-mesh for the density of states): 21 s on 4 vCPUs (AMD EPYC)."]}}